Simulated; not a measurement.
{"formula": "Ce3InC", "space_group": "Pm-3m", "property": "Bader charges", "method": {"name": "r²SCAN, with Bader's analysis of the density", "program": "our DFT code", "known_error": "In our tests on over 100 crystals, our DFT code's and VASP's mean charges of an element differed by 0.01 e in the median, and by about 0.3 e at most, in perchlorates, where our DFT code's match a calculation with all the electrons."}, "notes": ["A Bader charge is not an oxidation state: in a salt it's usually smaller, and in an alloy it also counts how the atoms share the space.", "Our own script averages the atoms' charges, and gives any maximum of the density on a bond between two like atoms of a non-metal or metalloid to those atoms.", "Electrons between the atoms, as in an electride, count as an atom's unless the density has a maximum there.", "The remaining notes are on the crystal's structure and ground state.", "r²SCAN leaves the 4f electron of trivalent Ce at the Fermi level, which can make an insulator a metal. A partly filled 4f shell has several states in r²SCAN, and a calculation can end in one that is up to 0.1 eV per atom above the lowest.", "r²SCAN can give a metal moments that are too large, or that the real one lacks, and can choose the wrong order."], "caution": "The crystal's structure or ground state is in some doubt; see the notes after the results.", "values": {"mean_charges_e": {"Ce": 1.25, "In": -1.81, "C": -1.93}, "mean_basin_volumes_Å3": {"Ce": 23.7, "In": 41.6, "C": 15.8}}, "structure": {"cell": {"a": 5.045}, "sites": [["Ce", "3c", 0, 0.5, 0.5], ["In", "1a", 0, 0, 0], ["C", "1b", 0.5, 0.5, 0.5]], "relaxed_in": "r²SCAN", "starting_structure": "a measured one from the Crystallography Open Database"}, "ground_state": {"method": "r²SCAN", "program": "our DFT code", "energy_above_hull_meV_per_atom": 0, "magnetic_order": "ferromagnetic"}, "notes_on_the_results": {"notes": ["The remaining notes are on the crystal's structure and ground state.", "Learned potentials relaxed some other structures of this formula and put them higher, and DFT didn't calculate them, so one may still be lower."]}, "run_times": {"this_property": ["Our DFT code, r²SCAN single point with Bader charges (5 atoms, 1,024 k-points, spin-polarised): 46 s on 4 vCPUs (AMD EPYC)."]}}